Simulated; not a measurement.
{"formula": "Mg3Pd4Sn2", "space_group": "P-3m1", "property": "plasma frequency and Fermi velocity", "method": {"name": "r²SCAN", "program": "The DFT code and BoltzTraP2 26.3.1", "known_error": "In our tests on 28 metals, its plasma frequencies missed the measured ones by 13% in the median and were mostly too high, most of all in the magnets Fe and FeSn, at 1.7 and 2.6 times the measured."}, "notes": ["BoltzTraP2 interpolated the bands from 1103 irreducible k-points. The sums over the Fermi surface are at 300 K, without spin–orbit coupling. The plasma frequency is Drude's, unscreened. All electrons are taken to have one mean free path λ, which isn't calculated. Correlations that make electrons heavier are left out."], "values": {"plasma_frequency_eV": 5.95, "rms_fermi_velocity_1e5_m_per_s": 8.92, "resistivity_times_mean_free_path_1e-16_ohm_m2": 13.0, "lowest_plasma_frequency_eV": 4.58, "highest_plasma_frequency_eV": 6.53, "resistivity_times_mean_free_path_along_best_axis_1e-16_ohm_m2": 11.2, "resistivity_times_mean_free_path_along_worst_axis_1e-16_ohm_m2": 18.9}, "structure": {"cell": {"a": 4.531, "c": 8.652}, "sites": [["Mg", "1a", 0, 0, 0], ["Mg", "2d", "1/3", "2/3", 0.4241], ["Pd", "2c", 0, 0, 0.3349], ["Pd", "2d", "1/3", "2/3", 0.1059], ["Sn", "2d", "1/3", "2/3", 0.7851]], "relaxed_in": "r²SCAN", "starting_structure": "a calculated one from the Alexandria database"}, "ground_state": {"method": "r²SCAN", "program": "dft", "energy_above_hull_meV_per_atom": 48, "magnetic_order": "none"}, "notes_on_the_results": {"notes": ["The plasma frequency is 6.53 eV in the ab plane and 4.58 along c, with a root mean square of 5.95. On their own k-mesh, these sums have 0.29 states per eV and atom at the Fermi level.", "The resistivity times λ is 11.2 × 10⁻¹⁶ Ω m² in the ab plane and 18.9 along c, with a harmonic mean of 13.0."]}, "run_times": {"this_property": ["r²SCAN single point with band energies (9 atoms, 375 k-points, bands at 69 k-points): 16 s on 4 vCPUs (AMD EPYC).", "r²SCAN single point with band energies, 6 runs (9 atoms, 375 k-points): from 10 s (bands at 192 k-points) to 19 s (bands at 1,103 k-points) on 16 vCPUs (AMD EPYC), summing to 84 s.", "BoltzTraP2, band interpolation and Boltzmann transport, 4 runs (9 atoms, 6 bands): from 9 s (69 irreducible k-points) to 13 s (1,103 irreducible k-points) on 4 vCPUs (AMD EPYC), summing to 45 s.", "Together these used 26 vCPU-minutes."]}}